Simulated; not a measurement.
{"formula": "Pb2RhF8", "space_group": "P-1", "property": "refractive index and optical absorption", "method": {"name": "r²SCAN by independent particles, moved to HSE06's gap, without excitons, local fields, phonons or spin–orbit coupling", "program": "dft", "known_error": "We have no test on magnets, and in our tests on 54 other crystals with direct gaps over 1.2 eV, it missed the refractive index measured below the gap by 3% on average."}, "notes": ["Spin–orbit coupling, which is left out, may change the gap and this spectrum.", "The onsets share the error of HSE06's gap. In our one test on a magnet of a 4d or 5d metal HSE06's gap was about 2 eV wider than the measured one, and in 44 magnetic insulators of 3d metals it missed by 0.7 eV on average.", "Coordinates of k are in the reciprocal axes of the conventional cell.", "The remaining notes are on the crystal's structure and ground state.", "The magnetic orders were compared without spin–orbit coupling, which is strong on Rh, and can change which is lowest.", "r²SCAN can choose the wrong magnetic order, or give one to a crystal that really has none."], "caution": "Some of these results are doubtful; see the notes after them.", "values": {"refractive_index_at_long_wavelengths": 1.83, "electronic_permittivity": 3.35, "refractive_index_at_589_nm": 1.78, "refractive_index_at_589_nm_by_polarisation": {"nearly perpendicular to the bc plane": 1.58, "at 29° from c": 1.86, "at 47° from b": 1.89}, "birefringence_at_long_wavelengths": 0.124, "birefringence_at_589_nm": 0.31, "abbe_number": null, "onset_of_direct_absorption_at_1_per_μm_eV": 1.87, "onset_above_band_gap_eV": 0.13, "onset_of_direct_absorption_at_10_per_μm_eV": 4.36, "direct_absorption_at_589_nm_per_μm": 2.4, "efficiency_of_an_ideal_solar_cell_0.5_μm_thick_by_direct_absorption_percent": 15.8}, "structure": {"cell": {"a": 4.754, "b": 6.196, "c": 6.629, "alpha": 72.45, "beta": 72.35, "gamma": 77.25}, "sites": [["Pb", "2i", 0.3481, 0.3389, 0.3465], ["Rh", "1a", 0, 0, 0], ["F", "2i", 0.1912, 0.6036, 0.5624], ["F", "2i", 0.2257, 0.7014, 0.0593], ["F", "2i", 0.2372, 0.1224, 0.1077], ["F", "2i", 0.2648, 0.0627, 0.7019]], "relaxed_in": "r²SCAN", "starting_structure": "a calculated one from the Alexandria database"}, "ground_state": {"method": "r²SCAN", "program": "dft", "energy_above_hull_meV_per_atom": 5, "magnetic_order": "ferromagnetic", "kind_of_order_is_decided_in_this_method": false}, "notes_on_the_results": {"notes": ["Every transition is moved up by 1.36 eV, which makes the least direct gap 1.76 eV, as in HSE06. That is also its band gap, to within 0.02 eV.", "The transition across r²SCAN's least direct gap, at the zone-boundary point k = (0.5, 0, 0), is forbidden or nearly so: its Kane energy 2|p|²/m is under 0.01 eV. No transition at that point up to 3.0 eV higher has a mean Kane energy of 1 eV.", "Some polarisation reaches 1 per μm at 1.79 eV, and each has done so by 3.64 eV. But they don't all reach it at once until 3.94 eV.", "Up to 9 eV, the mean ε₂, smoothed by 0.1 eV, has peaks of 0.50 at 2.0 eV, 2.6 at 5.1 eV and 5.0 at 8.6 eV.", "Light of 589 nm lies above the direct gap, so the index there is the real part of a complex one, which we haven't tested and which can change fast with the wavelength. The mean index doesn't rise from 656 nm to 486, where it is 1.95 and 1.90, so it has no Abbe number.", "Sunlight (AM1.5G) offers 21.4 mA/cm² above the band gap of 1.74 eV, of which a film 500 nm thick on a mirror, with no reflection at its front, absorbs 12.1. With only the radiative loss of a perfect absorber with that gap, a film's efficiency would be 15.8%. That is as uncertain as the absorption near the edge.", "The shift exceeds the gap that it corrects, so the strength of the absorption near the edge is uncertain. Where that absorption is strong, the index is uncertain too, even at long wavelengths. In a magnet one shift for all transitions is crude, and those within an ion's own shell, which colour many such crystals, are missing. With Pb, spin–orbit coupling could lower the edge by anything from almost nothing to about 1.2 eV, and no value from this spectrum is corrected for that. If p, d or f levels of Pb form a band edge, spin–orbit coupling mixes them, which can brighten a weak or forbidden transition, though not one that parity forbids, and can shrink the spread between polarisations.", "The remaining notes are on the crystal's structure and ground state.", "The crystal's relaxation began in space group C2/m with 11 atoms in the primitive cell, and didn't keep that symmetry.", "The magnetic order is undecided, since the lowest states are too close to rank with confidence.", "The gap depends on the order: in r²SCAN and on the same k-points, another state, with opposed spins and no net moment, has a gap that is 0.07 eV wider.", "Without a U, the gap in r²SCAN of a compound with moments on an open d shell can be several times too narrow."]}, "run_times": {"this_property": ["HSE06 single point with band energies (11 atoms, 45 k-points, bands at 7 k-points, spin-polarised): 74 s on 16 vCPUs (Intel Xeon).", "r²SCAN single point with independent-particle optics (11 atoms, 240 k-points, 60-point k-mesh for the optics, 93 bands, k·p interpolation between the k-points, spin-polarised): 39 s on 16 vCPUs (Intel Xeon).", "r²SCAN single point with independent-particle optics (11 atoms, 240 k-points, 1 k-point for the optics, 19 empty bands, spin-polarised): 29 s on 16 vCPUs (AMD EPYC).", "Together these used 38 vCPU-minutes."]}}